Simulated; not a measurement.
{"formula": "HoAsS", "space_group": "Pnma", "property": "optical response and colour of a metal", "method": {"name": "r²SCAN", "program": "our DFT code", "known_error": "In our tests on 21 metals, its reflectance near 633 nm missed the measured one by 4 percentage points in the median, but by 19 to 28 in copper, TiN and AuAl₂, and in an earlier test by 38 in VN."}, "notes": ["The spectrum is that of independent particles, without local fields or spin–orbit coupling. The free electrons' damping isn't calculated, but taken as 0.1 eV. The transitions between bands are smeared by 0.1 eV, and their lifetimes, which would smooth peaks and dips, are left out.", "A reflectance is a flat surface's at normal incidence, and the colour is that of its mirror reflection in daylight. They and ε are means over polarisations. The film is free-standing and has that mean ε, and the sunlight is AM1.5G. The sphere is far smaller than the wavelength, and a value for a range is a mean over photon energy. The dip is the lowest clear local minimum from 390 to 750 nm, and its place is only rough.", "The 4f electrons of Ho are held in the core, so every transition from or to them is missing.", "The remaining notes are on the crystal's structure and ground state.", "Ho is calculated as trivalent, with its 4f electrons held in the core, so their moment and levels are left out. Its PAW file is pslibrary's, regenerated with an added f projector that was set by agreement with VASP."], "caution": "Some of these results are doubtful; see the notes after them.", "values": {"unscreened_plasma_energy_of_free_electrons_eV": null, "polarisation_of_plasmon_and_onset": "none, as they are those of the mean ε", "lowest_plasmon_eV": null, "interband_onset_eV": null, "reflectance_percent": {"450 nm": 35, "550 nm": 45, "633 nm": 50, "650 nm": 51}, "permittivity_at_633_nm": {"ε1": -1.4, "ε2": 13}, "dip_in_reflectance": {"wavelength_nm": 420, "reflectance_percent": 32}, "interband_ε2": {"0.5 eV": 27, "0.75 eV": 31, "1 eV": 24, "1.25 eV": 21, "1.5 eV": 27, "2 eV": 13, "3 eV": 6.4, "5 eV": 10}, "plasmonic_quality_−ε1/ε2_at_633_nm": 0.1, "colour_CIELAB": {"L*": 73, "a*": 0, "b*": 12, "C*": 12}, "sunlight_absorbed_by_an_opaque_piece_percent": 53, "daylight_through_a_10_nm_film_percent": 42, "width_of_hyperbolic_range_eV": 0.0, "absorption_of_a_small_sphere_in_water_um2_per_um3": {"400 to 700 nm": 16, "700 to 1350 nm": 3.2}, "mean_interband_ε2_from_800_to_2500_nm": 26}, "structure": {"cell": {"a": 16.877, "b": 3.792, "c": 3.822}, "sites": [["Ho", "4c", 0.1456, 0.25, 0.2359], ["As", "4c", 0.0011, 0.25, 0.72], ["S", "4c", 0.3128, 0.25, 0.2382]], "relaxed_in": "r²SCAN", "starting_structure": "a calculated one from the Open Quantum Materials Database"}, "ground_state": {"method": "r²SCAN", "program": "our DFT code", "energy_above_hull_meV_per_atom": 0, "magnetic_order_without_4f_moments": "none"}, "notes_on_the_results": {"notes": ["In this method it is a semimetal, whose few free carriers depend on how the Fermi level is smeared. Their plasma energy comes out about 0.5 eV (0.1 along a, 0.8 along b and 0.5 along c), which is too rough to count as a value, and the plasmon gets none either.", "Up to 8 eV, the mean ε₂ of the transitions between bands has local peaks of 32 at 0.7 eV, 27 at 1.5 eV and 11 at 4.6 eV. It is already over 1 at 0.3 eV, the lowest energy that is looked at, so no onset is given.", "At 633 nm, by axis, ε is 9.5 + 4.0i along a, −8.4 + 15i along b and −5.2 + 21i along c. Depending on the polarisation, it reflects 28% along a, 63% along b and 60% along c, a contrast of 34 points by the unrounded values.", "Between 0.5 and 5 eV, a small sphere of it in water absorbs with its most prominent peak at 3.31 eV, where its cross-section for each volume is 26 μm² per μm³ and ε is 0.38 + 6.9i for the polarisation that absorbs most. By 5 eV that cross-section has risen further, to 35. The sphere's plasmon needs ε₁ near −3.5 and a small ε₂.", "From 1.00 eV to 2.84 eV, ε₁ is negative for one polarisation and positive for another, and that is the widest of several such stretches. But to count as hyperbolic it has to be larger in size than ε₂ in both, and no such range is 0.05 eV wide. Within that stretch it comes nearest at 2.16 eV, where ε is 9.4 + 3.5i along a, −6.6 + 11i along b and −2.7 + 16i along c.", "The remaining notes are on the crystal's structure and ground state.", "The ground state's bands, in r²SCAN, touch or overlap only slightly, and that functional can close a real gap."]}, "run_times": {"this_property": ["Our DFT code, r²SCAN single point with independent-particle optics (12 atoms, 160 k-points, 91 empty bands): 29 min on 4 vCPUs (AMD EPYC)."]}}